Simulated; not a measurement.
{"formula": "Ni2MnIn", "space_group": "Fm-3m", "property": "surface energy and work function", "of": {"face": "(1 0 0)", "termination": "half a plane of Ni, with MnIn at 1.51 Å beneath it as cut"}, "method": {"name": "r²SCAN on a slab", "program": "dft", "known_error": "In our r²SCAN tests on four faces of Fe and Ni, work functions were 0.25 to 1.0 eV too low, and Fe's mean surface energy matched measurement; other magnets' are untested."}, "notes": ["The slab was started in the crystal's magnetic order, and no other was tried at the face.", "The surface stress is rough: in our test on one face of a metal, it went from 0.8 to 1.9 N/m with the mesh and the thickness.", "The moments are sizes, for each element's outermost atoms, however deep those lie. Each is within a sphere whose radius is about 0.4 of its atom's shortest bond, so a change in that bond at the face changes the value by that alone.", "The cut leaves half of one plane on each side, and a face that ends in a whole plane can have very different values.", "The cut breaks 22.0 Ni–In (2.61 Å), 22.0 Ni–Mn (2.61 Å), 22.0 Ni–Ni (3.01 Å) and 11.0 Mn–In (3.01 Å) bonds per nm², for the two new faces together.", "The slab is bare and stoichiometric. A learned potential (PET-OMat) chose its cut and starting positions, from which r²SCAN relaxed it. A reconstruction may have been missed, and no other thickness was tried.", "The remaining notes are on the crystal's structure and ground state.", "r²SCAN can give a metal moments that are too large, or that the real one lacks, and can choose the wrong order."], "caution": "The crystal's structure or ground state is in some doubt; see the notes after the results.", "structure": {"cell": {"a": 6.027}, "sites": [["Ni", "8c", 0.25, 0.25, 0.25], ["Mn", "4a", 0, 0, 0], ["In", "4b", 0.5, 0.5, 0.5]], "relaxed_in": "r²SCAN", "starting_structure": "a measured one from the Crystallography Open Database", "slab": {"atoms": 32, "thickness_A": 12.1, "surface_cell": {"a": 6.03, "b": 6.03, "gamma": 90.0}}}, "values": {"surface_energy_J_per_m2": 1.91, "work_function_eV": 4.01, "tensile_surface_stress_averaged_over_directions_N_per_m": 0.6, "outer_atoms_move_out_from_slab_middle_A": {"Ni": -0.32}, "moment_within_spheres_of_topmost_atoms_μB": {"Ni": 0.72, "Mn": 3.84}, "their_moment_within_spheres_in_the_crystal_μB": {"Ni": 0.52, "Mn": 3.85}}, "ground_state": {"method": "r²SCAN", "program": "dft", "energy_above_hull_meV_per_atom": 49, "magnetic_order": "ferromagnetic"}, "notes_on_the_results": {"notes": ["Another cut of this face gives 1.9 J/m², as the mean of its two sides.", "The remaining notes are on the crystal's structure and ground state.", "Another structure of this formula, one built by analogy with a form of Ni₂MnGa, in space group I4/mmm, lies 5 meV per atom below the crystal."]}, "run_times": {"this_property": ["The learned potential PET-OMat, first guess at the structure, which DFT may not use (4 atoms): 15 s on 4 vCPUs (AMD EPYC).", "The learned potential PET-OMat, screening and relaxations of candidate slabs, 3 runs (at most 96 atoms): from 32 s (1 face) to 65 s (8 faces) on 16 vCPUs, summing to 2.1 min.", "r²SCAN relaxation in a fixed cell, 6 runs (spin-polarised, cell with vacuum): from 17 s (12 atoms, 81 k-points, 4 steps) to 96 s (24 atoms, 45 k-points, 4 steps) on 16 vCPUs (AMD EPYC), summing to 5.1 min.", "r²SCAN single point, 8 runs (spin-polarised): from 19 s (12 atoms, 169 k-points, cell with vacuum) to 2.1 min (24 atoms, 104 k-points, cell with vacuum) on 16 vCPUs (AMD EPYC), summing to 8.1 min.", "r²SCAN single point, 3 runs (4 atoms, spin-polarised): from 66 s (3,211 k-points) to 2.5 min (3,627 k-points) on 4 vCPUs (AMD EPYC), summing to 4.9 min.", "Together these used 4.4 vCPU-hours.", "These runs were for 6 cuts of its faces together."]}}